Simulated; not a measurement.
{"formula": "C8H5Mn2NO8", "space_group": "P-1", "property": "altermagnetism and spin splitting", "method": {"name": "r²SCAN+rVV10", "program": "dft", "known_error": "Its classing of a given order agreed with a second analysis for all 137 antiferromagnets in our tests, so it is as sure as the calculated order and structure."}, "notes": ["These values belong to the calculated collinear order, which may well not be the real one, and another order would have others.", "In the calculated order, spins are parallel out to 3.18 Å, and opposed in all of the Mn1–Mn2 pairs at 3.35 Å and in all at 3.47 Å. An element's sites are numbered as they come in the structure. The real crystal's pattern can be another.", "The remaining notes are on the crystal's structure and ground state.", "Without a U, the gap in r²SCAN+rVV10 of a compound with moments on an open d shell can be several times too narrow.", "r²SCAN+rVV10 can choose the wrong magnetic order, or give one to a crystal that really has none."], "structure": {"cell": {"a": 6.657, "b": 9.028, "c": 9.047, "alpha": 74.58, "beta": 72.44, "gamma": 70.27}, "sites": [["N", "2i", 0.1912, 0.1295, 0.4409], ["H", "2i", 0.2171, 0.5937, 0.0625], ["H", "2i", 0.3088, 0.9147, 0.7845], ["H", "2i", 0.3189, 0.758, 0.3709], ["H", "2i", 0.3557, 0.7834, 0.1133], ["H", "2i", 0.4141, 0.5933, 0.1813], ["Mn", "2i", 0.088, 0.3904, 0.3259], ["Mn", "2i", 0.2039, 0.362, 0.9322], ["C", "2i", 0.1663, 0.2347, 0.6642], ["C", "2i", 0.1997, 0.064, 0.1985], ["C", "2i", 0.2181, 0.0934, 0.5878], ["C", "2i", 0.2319, 0.011, 0.3641], ["C", "2i", 0.2891, 0.9369, 0.6651], ["C", "2i", 0.294, 0.8512, 0.4343], ["C", "2i", 0.3245, 0.8136, 0.5868], ["C", "2i", 0.393, 0.6416, 0.6643], ["O", "2i", 0.0537, 0.3665, 0.5994], ["O", "2i", 0.1239, 0.5236, 0.0894], ["O", "2i", 0.1445, 0.2156, 0.1549], ["O", "2i", 0.2223, 0.9651, 0.1188], ["O", "2i", 0.242, 0.2099, 0.7818], ["O", "2i", 0.2605, 0.5597, 0.6924], ["O", "2i", 0.422, 0.4119, 0.3031], ["O", "2i", 0.4483, 0.6761, 0.0896]], "relaxed_in": "r²SCAN+rVV10", "starting_structure": "a measured one from the Crystallography Open Database"}, "values": {"is_altermagnet": false, "largest_spin_moment_within_a_sphere_μB": 4.22}, "ground_state": {"method": "r²SCAN+rVV10", "program": "dft", "energy_above_hull_meV_per_atom": 155, "magnetic_order": "antiferromagnetic"}, "notes_on_the_results": {"notes": ["It isn't an altermagnet, since a translation takes one spin's atoms to the other's, which makes the two spins' bands the same at every k-point. None of the orders that were searched is one."]}}